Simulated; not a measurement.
{"formula": "HfAlSi", "space_group": "Cmcm", "property": "optical response and colour of a metal", "method": {"name": "r²SCAN", "program": "dft", "known_error": "In our tests on 21 metals, its reflectance near 633 nm missed the measured one by 4 percentage points in the median, but by 19 to 28 in copper, TiN and AuAl₂, and in an earlier test by 38 in VN."}, "notes": ["The spectrum is that of independent particles, without local fields or spin–orbit coupling. The free electrons' damping isn't calculated, but taken as 0.1 eV. The transitions between bands are smeared by 0.1 eV, and their lifetimes, which would smooth peaks and dips, are left out.", "A reflectance is a flat surface's at normal incidence, and the colour is that of its mirror reflection in daylight. They and ε are means over polarisations. The film is free-standing and has that mean ε, and the sunlight is AM1.5G. The sphere is far smaller than the wavelength, and a value for a range is a mean over photon energy.", "The lowest plasmon is taken as the first energy at which ε₁ rises through zero with an ε₂ under 2, or under 5 if that zero is sharp. The strongest peak of energy loss can lie far higher. Over 8 eV ε₁ often grazes zero, so the plasmon can be many eV wide, and another zero could have counted. Its energy hasn't been tested against measurement."], "structure": {"cell": {"a": 3.954, "b": 9.254, "c": 5.379}, "sites": [["Hf", "4c", 0, 0.2973, 0.25], ["Al", "4a", 0, 0, 0], ["Si", "4c", 0, 0.6017, 0.25]], "relaxed_in": "r²SCAN", "starting_structure": "a calculated one from the Alexandria database"}, "values": {"unscreened_plasma_energy_of_free_electrons_eV": 4.93, "least_unscreened_plasma_energy_over_polarisations_eV": 4.43, "polarisation_of_plasmon_and_onset": "along c", "lowest_plasmon_eV": 18.14, "interband_onset_eV": null, "reflectance_percent": {"450 nm": 54, "550 nm": 54, "633 nm": 53, "650 nm": 52}, "permittivity_at_633_nm": {"ε1": 7.0, "ε2": 24}, "interband_ε2": {"0.5 eV": 59, "0.75 eV": 37, "1 eV": 26, "1.25 eV": 22, "1.5 eV": 22, "2 eV": 24, "3 eV": 20, "5 eV": 13}, "colour_CIELAB": {"L*": 78, "a*": -1, "b*": 0, "C*": 1}, "sunlight_absorbed_by_an_opaque_piece_percent": 42, "daylight_through_a_10_nm_film_percent": 18, "width_of_hyperbolic_range_eV": 0.0, "absorption_of_a_small_sphere_in_water_um2_per_um3": {"400 to 700 nm": 11, "700 to 1350 nm": 5.8}, "mean_interband_ε2_from_800_to_2500_nm": 30}, "ground_state": {"method": "r²SCAN", "program": "dft", "energy_above_hull_meV_per_atom": 63, "magnetic_order": "none"}, "notes_on_the_results": {"notes": ["The free electrons' plasma energy is 4.93 eV (4.4 along a, 4.7 along b and 5.6 along c). The plasmon is given for light polarised along c, where the crystal conducts best. That polarisation's ε₁ first rises through zero at 1.34 eV, but with an ε₂ of 13 that is too damped to count as a plasmon. The lowest zero that is sharp, or has little loss, is the plasmon at 18.14 eV.", "For light polarised along c, the ε₂ of the transitions between bands is already over 1 at 0.3 eV, the lowest energy that is looked at, so no onset is given. A clear window, in which it stays under 1 just above the plasmon, is looked for only where the plasmon lies under 5 eV.", "At 633 nm, depending on the polarisation, it reflects 58% along a, 51% along b and 49% along c, a contrast of 9 points.", "The absorption of a small sphere of it in water has no strong, clear peak between 0.5 and 5 eV, but rises to 39 μm² per μm³ by 5 eV. The sphere's plasmon needs ε₁ near −3.5 and a small ε₂.", "From 2.16 eV to 3.35 eV, ε₁ is negative for one polarisation and positive for another, and that is the widest of several such stretches. But to count as hyperbolic it has to be larger in size than ε₂ in both, and no such range is 0.05 eV wide. Within that stretch it comes nearest at 2.88 eV, where ε is −3.0 + 19i along a, 4.5 + 22i along b and 2.7 + 22i along c."]}, "run_times": {"this_property": ["r²SCAN single point with independent-particle optics (6 atoms, 600 k-points, 300-point k-mesh for the optics, 74 bands, k·p interpolation between the k-points): 93 s on 4 vCPUs (Intel Xeon)."]}}